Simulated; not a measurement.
{"formula": "ZrFeAl2", "space_group": "P2_1/m", "property": "plasma frequency and Fermi velocity", "method": {"name": "r²SCAN", "program": "The DFT code and BoltzTraP2 26.3.1", "known_error": "In our tests on 28 metals, its plasma frequencies missed the measured ones by 13% in the median and were mostly too high, most of all in the magnets Fe and FeSn, at 1.7 and 2.6 times the measured."}, "notes": ["BoltzTraP2 interpolated the bands from 604 irreducible k-points. The sums over the Fermi surface are at 300 K, without spin–orbit coupling. The plasma frequency is Drude's, unscreened. All electrons are taken to have one mean free path λ, which isn't calculated. Correlations that make electrons heavier are left out.", "These are the figures of the magnetic order that is given, and can change much with that order.", "The remaining notes are on the crystal's structure and ground state.", "r²SCAN puts the magnetic metals Cr, Fe and Co too low in energy beside many of their compounds, so one that has been made can seem unstable, most of all where that element is among its competing phases.", "r²SCAN can give a metal moments that are too large, or that the real one lacks, and can choose the wrong order."], "structure": {"cell": {"a": 4.155, "b": 6.445, "c": 5.201, "beta": 111.16}, "sites": [["Zr", "2e", 0.0623, 0.25, 0.1476], ["Fe", "2e", 0.8323, 0.25, 0.5884], ["Al", "4f", 0.3862, 0.051, 0.7247]], "relaxed_in": "r²SCAN", "starting_structure": "a calculated one from the Alexandria database"}, "values": {"plasma_frequency_eV": 2.23, "rms_fermi_velocity_1e5_m_per_s": 3.06, "resistivity_times_mean_free_path_1e-16_ohm_m2": 32.1, "lowest_plasma_frequency_eV": 1.46, "highest_plasma_frequency_eV": 2.62, "resistivity_times_mean_free_path_along_best_axis_1e-16_ohm_m2": 24.5, "resistivity_times_mean_free_path_along_worst_axis_1e-16_ohm_m2": 70.6}, "ground_state": {"method": "r²SCAN", "program": "dft", "energy_above_hull_meV_per_atom": 86, "magnetic_order": "antiferromagnetic"}, "notes_on_the_results": {"notes": ["The plasma frequency is 2.62 eV at 8° from c, 2.44 along b and 1.46 at 8° from the normal to the bc plane, with a root mean square of 2.23. On their own k-mesh, these sums have 0.33 states per eV and atom at the Fermi level.", "The resistivity times λ is 24.5 × 10⁻¹⁶ Ω m² along b, 26.1 at 7° from c and 70.6 at 7° from the normal to the bc plane, with a harmonic mean of 32.1."]}, "run_times": {"this_property": ["r²SCAN single point with band energies, 6 runs (16 atoms, 350 k-points, spin-polarised): from 22 s (bands at 84 k-points) to 56 s (bands at 320 k-points) on 16 vCPUs (AMD EPYC), summing to 3.8 min.", "BoltzTraP2, band interpolation and Boltzmann transport, 3 runs (16 atoms, 16 bands): from 4 s (84 irreducible k-points) to 5 s (604 irreducible k-points) on 4 vCPUs (AMD EPYC), summing to 13 s.", "Together these used 61 vCPU-minutes."]}}